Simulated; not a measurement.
{"formula": "Mg6AuSn2", "space_group": "Immm", "property": "Mössbauer parameters", "of": {"nucleus": "197Au"}, "method": {"name": "r²SCAN", "program": "dft", "known_error": "In our tests on ten salts, and no alloy, its splittings missed the measured ones by 0.4 mm/s on average, and by as much where they were small."}, "notes": ["The parameters are for atoms at rest. They are calculated with harder PAW data than usual. Velocities are for the γ ray of 77.3 keV.", "Spin–orbit coupling is left out, which can move the gradients at and beside Au and Sn. In our tests it moved some heavy elements' by next to nothing, and Bi's in Bi₂Se₃ by over half.", "The line was fitted to shifts from −1.47 to +2.45 mm/s, so one outside that range may be further off."], "caution": "Some of these results are doubtful; see the notes after them.", "structure": {"cell": {"a": 4.686, "b": 6.696, "c": 14.071}, "sites": [["Mg", "4g", 0, 0.2276, 0], ["Mg", "8l", 0, 0.2592, 0.3423], ["Au", "2b", 0, 0.5, 0.5], ["Sn", "4j", 0.5, 0, 0.3332]], "relaxed_in": "r²SCAN", "starting_structure": "a calculated one from the Alexandria database"}, "values": {"sites": {"Au": {"isomer_shift_mm_per_s": null, "quadrupole_splitting_mm_per_s": null}}}, "ground_state": {"method": "r²SCAN", "program": "dft", "energy_above_hull_meV_per_atom": 58, "magnetic_order": "none"}, "notes_on_the_results": {"notes": ["At Au the isomer shift comes out as +5.73 mm/s.", "At Au the quadrupole splitting comes out as 0.25 mm/s in size. That isn't given as a value, since a coarser mesh of k-points changes it by 0.15 mm/s.", "The isomer shift is against a source in Pt, from the density at the nucleus by a straight line that is fitted to the measured shifts of 12 sites. It misses those by nearly a fifth of their range, so the shift isn't given as a value."]}, "run_times": {"this_property": ["r²SCAN single point with electric field gradients, 2 runs (9 atoms, 800 eV cutoff): 34 s (960 k-points) and 53 s (1,728 k-points) on 16 vCPUs (AMD EPYC)."]}}